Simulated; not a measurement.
{"material": "amorphous Ba₀.₇Si₀.₃O₁.₃ on GaN", "family": "amorphous insulators on GaN and silicon carbide", "design": {"channel": "GaN", "host": "Ba", "guest": "Si", "share": 0.3, "nitrogen": 0}, "what": "one cell of amorphous Ba₀.₇Si₀.₃O₁.₃", "formula": "Ba30O56Si13", "method": "Quenched from the melt with the learned potential PET-MAD, which also gave the vibrations, and relaxed with its cell in r²SCAN (our DFT code). The gap with vibrations is from one snapshot, so its difference from the gap at rest is noisy. A gap is at Γ. It passes over one filled level for every 20 anions, and up to as many empty ones that are spread over fewer than ten atoms. Our DFT code is version 0.2.0, and VASP is version 6.6.1, in our patched build r10. PET-MAD gives forces in two ways, as the gradient of its energy and by a quicker direct prediction, which needn't agree with it. This cell was quenched with the gradient, and the glasses in the method's own check against measurements with the direct forces. The optical permittivity is from r²SCAN in VASP.", "check_against_measurements": {"summary": "Barriers for holes were compared with 18 photoemission values from three groups, mostly of simple oxides on GaN. A change of insulator within one group's values was 0.63 eV off, against 1.03 eV for predicting no change, but among the metal oxides alone it was hardly better than predicting no change. Barriers for electrons failed the same check (1.6 eV off, no better than no change), and oxynitrides, the interface's own dipole and the other properties are unchecked.", "properties": {"barrier for holes": {"bar": "missed, with an error in a change of 0.63 eV, where 0.5 was allowed and predicting no change gives 1.03", "least_change_taken_as_resolved": "0.65 eV"}}, "failed": {"barrier for electrons": "an error in a change of 1.63 eV, against a bar of 0.50 and 1.60 for predicting no change"}}, "known_limit": "Against 12 measured cases on GaN and SiC, ten of this method's conduction edges were within about 0.8 eV, as often high as low. MgO's was about 3 eV too low, and that of an oxide of Al and Ti 1.5 eV too high. So a change in the barrier for electrons between insulators was no better than predicting none.", "caveats": ["By our own rule, a cell is partly crystallised if its cations' strongest Bragg peak is over half a perfect crystal's. Glassy ones have 0.15 to 0.4 of it, and some lie between.", "The hybrid's gaps of these glasses can miss those of real films by about 2 eV either way. Silica's is 9.9 eV against a measured 8.9 (Afanas'ev and Stesmans, 2000), and MgO's barriers on GaN are 2.3 eV for holes and 0.1 for electrons, against a measured 1.2 and 2.8 (Supardan and colleagues, 2019)."], "quench_ps": 14.4, "partly_crystallised": false, "density_g_cm3": 4.759, "optical_permittivity_zz": 3.095, "gap_ev": {"r2scan": 3.476, "hse06": 4.377, "dielectric_dependent_pbe0": 5.722, "dielectric_dependent_pbe0_with_vibrations": 5.486}, "cations": {"Ba": {"anions_around": 5.9, "median_bond_angstrom": 2.736}, "Si": {"anions_around": 4.0, "median_bond_angstrom": 1.63}}, "largest_force_left_ev_angstrom": 0.021, "structure_from_learned_potential": {"lattice_angstrom": [[12.495, 0.0, 0.0], [0.0, 12.495, 0.0], [0.0, 0.0, 12.495]], "sites_fractional": [["Ba", 0.1225, 0.8016, 0.266], ["O", 0.0448, 0.6376, 0.4713], ["O", 0.5333, 0.1971, 0.1307], ["Si", 0.0151, 0.1058, 0.1457], ["Ba", 0.8321, 0.9328, 0.2081], ["Ba", 0.6331, 0.522, 0.8897], ["Ba", 0.8463, 0.716, 0.4437], ["Ba", 0.17, 0.315, 0.9551], ["O", 0.7105, 0.837, 0.5808], ["O", 0.9422, 0.093, 0.0342], ["O", 0.3462, 0.4479, 0.7392], ["Ba", 0.0336, 0.1947, 0.6955], ["O", 0.2322, 0.9925, 0.9402], ["Si", 0.6066, 0.7889, 0.1035], ["O", 0.7919, 0.9505, 0.414], ["Ba", 0.895, 0.6075, 0.1521], ["Ba", 0.2956, 0.5852, 0.4441], ["O", 0.8626, 0.5052, 0.6718], ["Ba", 0.4722, 0.8856, 0.3199], ["Si", 0.3217, 0.425, 0.2147], ["O", 0.7816, 0.0371, 0.6049], ["O", 0.9792, 0.2544, 0.8959], ["Si", 0.0848, 0.737, 0.5465], ["O", 0.4269, 0.3782, 0.1478], ["Si", 0.7789, 0.4395, 0.3787], ["Ba", 0.2847, 0.0532, 0.1173], ["Si", 0.7895, 0.7663, 0.9537], ["O", 0.6736, 0.4056, 0.7069], ["Ba", 0.6842, 0.1763, 0.7348], ["Ba", 0.5683, 0.8529, 0.8037], ["Ba", 0.5595, 0.5374, 0.2787], ["O", 0.4853, 0.5151, 0.4654], ["Si", 0.1487, 0.5346, 0.084], ["O", 0.0405, 0.4765, 0.043], ["Ba", 0.8375, 0.1957, 0.4349], ["Ba", 0.3549, 0.1003, 0.8155], ["O", 0.9807, 0.8008, 0.5953], ["Ba", 0.4936, 0.3848, 0.6063], ["O", 0.9133, 0.7272, 0.9664], ["O", 0.7344, 0.7129, 0.8478], ["Ba", 0.9398, 0.5255, 0.8659], ["O", 0.5436, 0.7116, 0.1865], ["O", 0.0455, 0.2083, 0.4705], ["O", 0.2341, 0.3968, 0.5663], ["O", 0.2435, 0.2579, 0.727], ["Si", 0.908, 0.1489, 0.9172], ["Ba", 0.3546, 0.7136, 0.0916], ["O", 0.2254, 0.5741, 0.9878], ["O", 0.3101, 0.87, 0.199], ["O", 0.5974, 0.9932, 0.4955], ["Si", 0.2391, 0.3861, 0.6976], ["Si", 0.7807, 0.4136, 0.632], ["Ba", 0.5059, 0.2571, 0.3246], ["O", 0.7404, 0.4449, 0.5071], ["O", 0.3515, 0.5468, 0.2446], ["Ba", 0.025, 0.4519, 0.5527], ["Ba", 0.2523, 0.1847, 0.5167], ["O", 0.7811, 0.8957, 0.9435], ["O", 0.7873, 0.4816, 0.9956], ["O", 0.9357, 0.0586, 0.8263], ["O", 0.3, 0.3447, 0.3138], ["O", 0.4244, 0.0479, 0.6161], ["O", 0.7813, 0.1754, 0.9269], ["O", 0.8424, 0.2983, 0.6226], ["O", 0.2129, 0.4273, 0.1403], ["O", 0.5636, 0.3511, 0.9892], ["Ba", 0.6353, 0.0469, 0.0113], ["O", 0.1291, 0.4344, 0.7515], ["Ba", 0.273, 0.6271, 0.7929], ["Ba", 0.0772, 0.3136, 0.2905], ["O", 0.1246, 0.6254, 0.1712], ["Ba", 0.5508, 0.682, 0.5708], ["O", 0.06, 0.9838, 0.1616], ["Ba", 0.8544, 0.8792, 0.7349], ["O", 0.9018, 0.3976, 0.3733], ["O", 0.5315, 0.8075, 0.9993], ["O", 0.9342, 0.144, 0.24], ["Ba", 0.7549, 0.3159, 0.0841], ["O", 0.4301, 0.0852, 0.4078], ["O", 0.5546, 0.0526, 0.8367], ["Ba", 0.3044, 0.8707, 0.6011], ["O", 0.1711, 0.6958, 0.634], ["O", 0.1129, 0.1889, 0.1283], ["O", 0.5566, 0.1991, 0.5349], ["O", 0.722, 0.7304, 0.0656], ["Si", 0.501, 0.0821, 0.5186], ["O", 0.1466, 0.8242, 0.4683], ["O", 0.413, 0.7587, 0.462], ["Ba", 0.0543, 0.923, 0.95], ["O", 0.6327, 0.9001, 0.1651], ["O", 0.1546, 0.0399, 0.6164], ["Ba", 0.0245, 0.9888, 0.486], ["O", 0.7653, 0.5578, 0.3277], ["O", 0.4296, 0.7366, 0.7214], ["Si", 0.7213, 0.9541, 0.523], ["O", 0.6998, 0.3543, 0.317], ["O", 0.9174, 0.7746, 0.269], ["Si", 0.4726, 0.2874, 0.0559], ["O", 0.3713, 0.2352, 0.9945]]}, "structure_after_r2scan": {"lattice_angstrom": [[12.486, 0.102, 0.441], [0.102, 12.135, 0.01], [0.441, 0.01, 12.409]], "sites_fractional": [["Ba", 0.1495, 0.7299, 0.2662], ["O", 0.0748, 0.6304, 0.4843], ["O", 0.5458, 0.2024, 0.1321], ["Si", 0.993, 0.1271, 0.1542], ["Ba", 0.832, 0.9228, 0.2225], ["Ba", 0.6352, 0.5346, 0.9176], ["Ba", 0.867, 0.6972, 0.4611], ["Ba", 0.169, 0.306, 0.9412], ["O", 0.7269, 0.8201, 0.5847], ["O", 0.9346, 0.0917, 0.0431], ["O", 0.3148, 0.4698, 0.7052], ["Ba", 0.0406, 0.1803, 0.6828], ["O", 0.2431, 0.9776, 0.9668], ["Si", 0.6089, 0.7861, 0.0936], ["O", 0.7927, 0.9679, 0.4259], ["Ba", 0.8721, 0.5952, 0.1679], ["Ba", 0.2989, 0.5655, 0.4838], ["O", 0.8351, 0.5366, 0.6378], ["Ba", 0.4662, 0.8766, 0.3178], ["Si", 0.3144, 0.4118, 0.1988], ["O", 0.7702, 0.0281, 0.6302], ["O", 0.978, 0.2519, 0.8947], ["Si", 0.1039, 0.7451, 0.5451], ["O", 0.4385, 0.3904, 0.1416], ["Si", 0.7497, 0.4607, 0.3849], ["Ba", 0.2654, 0.0855, 0.1457], ["Si", 0.8094, 0.7592, 0.9605], ["O", 0.6564, 0.4298, 0.718], ["Ba", 0.6826, 0.1892, 0.7532], ["Ba", 0.5863, 0.8524, 0.7748], ["Ba", 0.5234, 0.5588, 0.2842], ["O", 0.4717, 0.4491, 0.4699], ["Si", 0.1544, 0.5449, 0.0706], ["O", 0.109, 0.5069, 0.9582], ["Ba", 0.8159, 0.2037, 0.4455], ["Ba", 0.3618, 0.0973, 0.8301], ["O", 0.9943, 0.8182, 0.5709], ["Ba", 0.484, 0.3489, 0.6322], ["O", 0.9269, 0.7055, 0.9786], ["O", 0.7641, 0.7168, 0.8484], ["Ba", 0.9346, 0.5107, 0.856], ["O", 0.5173, 0.7085, 0.1478], ["O", 0.0253, 0.2159, 0.4625], ["O", 0.2119, 0.3757, 0.5522], ["O", 0.2508, 0.2602, 0.7279], ["Si", 0.9169, 0.1374, 0.9177], ["Ba", 0.3564, 0.8093, 0.0319], ["O", 0.213, 0.6625, 0.0522], ["O", 0.3052, 0.8908, 0.2081], ["O", 0.5916, 0.9694, 0.5304], ["Si", 0.22, 0.3831, 0.6831], ["Si", 0.7623, 0.4285, 0.6331], ["Ba", 0.5114, 0.2732, 0.3312], ["O", 0.713, 0.4199, 0.5105], ["O", 0.3129, 0.5187, 0.2754], ["Ba", 0.0079, 0.4362, 0.5462], ["Ba", 0.2639, 0.1814, 0.4906], ["O", 0.8159, 0.8917, 0.9681], ["O", 0.7922, 0.4727, 0.0081], ["O", 0.9692, 0.042, 0.8366], ["O", 0.2798, 0.2997, 0.2634], ["O", 0.4274, 0.0929, 0.6205], ["O", 0.7883, 0.1549, 0.9162], ["O", 0.8359, 0.3163, 0.6417], ["O", 0.2393, 0.4393, 0.0968], ["O", 0.5696, 0.3395, 0.9675], ["Ba", 0.6384, 0.0357, 0.013], ["O", 0.1019, 0.4194, 0.7357], ["Ba", 0.256, 0.6376, 0.8089], ["Ba", 0.0619, 0.3433, 0.2839], ["O", 0.0696, 0.5449, 0.1754], ["Ba", 0.5735, 0.6427, 0.5648], ["O", 0.0426, 0.0107, 0.1955], ["Ba", 0.8788, 0.8792, 0.7375], ["O", 0.8802, 0.4519, 0.369], ["O", 0.5664, 0.8339, 0.9821], ["O", 0.8993, 0.1806, 0.2359], ["Ba", 0.7556, 0.297, 0.0921], ["O", 0.4533, 0.0769, 0.4107], ["O", 0.5549, 0.0465, 0.8386], ["Ba", 0.319, 0.8775, 0.5936], ["O", 0.1705, 0.7228, 0.6515], ["O", 0.0882, 0.2127, 0.1236], ["O", 0.5956, 0.1903, 0.5152], ["O", 0.723, 0.7153, 0.0635], ["Si", 0.518, 0.0839, 0.521], ["O", 0.1825, 0.813, 0.4571], ["O", 0.4502, 0.7129, 0.4423], ["Ba", 0.051, 0.904, 0.9916], ["O", 0.6343, 0.8856, 0.1749], ["O", 0.1642, 0.0369, 0.5806], ["Ba", 0.0428, 0.9865, 0.435], ["O", 0.7087, 0.588, 0.3733], ["O", 0.4232, 0.7472, 0.7305], ["Si", 0.7239, 0.9466, 0.5398], ["O", 0.6942, 0.3807, 0.3002], ["O", 0.9407, 0.7667, 0.2739], ["Si", 0.4819, 0.2865, 0.0536], ["O", 0.379, 0.2295, 0.0044]]}, "run_times": ["r²SCAN and HSE06 on the channel's crystal in our DFT code (4 atoms): 11 s on 16 vCPUs (Intel Xeon).", "melt and quench of the insulator on the channel with PET-MAD, 10 runs (278 atoms): 773 to 8,882 s each on 16 vCPUs (AMD EPYC, Intel Xeon).", "r²SCAN relaxation of the stack in our DFT code, 10 runs (368 atoms): 432 to 838 s each on 16 vCPUs (AMD EPYC).", "melt, quench and vibrations of the glass with PET-MAD, on its energy's gradient, 6 runs (99 atoms): 2,307 to 2,384 s each on 4 vCPUs (AMD EPYC).", "r²SCAN relaxation of the glass in our DFT code, 6 runs (99 atoms): 312 to 869 s each on 16 vCPUs (AMD EPYC, Intel Xeon).", "levels of the glass in our DFT code, once with HSE06 and twice with dielectric-dependent PBE0, 6 runs (99 atoms): 325 to 898 s each on 16 vCPUs (AMD EPYC, Intel Xeon)."]}